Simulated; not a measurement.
{"formula": "KPb2CeBr8", "space_group": "P2/m", "property": "band gap", "method": {"name": "HSE06, without phonons or spin–orbit coupling", "program": "dft", "known_error": "We have no test on such magnets, and in our tests on 44 magnetic insulators of 3d metals HSE06 missed the measured gap by 0.7 eV on average."}, "notes": ["Spin–orbit coupling, which is left out, may narrow this gap.", "In our tests on 186 insulators with lead, it took 0.3 eV off the gap in the median, and up to 1.4.", "Coordinates of k are in the reciprocal axes of the conventional cell.", "The remaining notes are on the crystal's structure and ground state.", "r²SCAN+U can choose the wrong magnetic order, or give one to a crystal that really has none."], "caution": "The crystal's structure or ground state is in some doubt; see the notes after the results.", "structure": {"cell": {"a": 6.888, "b": 9.216, "c": 7.233, "beta": 90.64}, "sites": [["K", "1a", 0, 0, 0], ["Pb", "2l", 0.5, 0.2449, 0.5], ["Ce", "1b", 0, 0.5, 0], ["Br", "2m", 0.2646, 0, 0.6354], ["Br", "2n", 0.243, 0.5, 0.6655], ["Br", "4o", 0.2482, 0.2724, 0.1533]], "relaxed_in": "r²SCAN+U (U = 1 eV on Ce)", "starting_structure": "a calculated one from the Alexandria database"}, "values": {"band_gap_eV": 3.92, "gap_type": "direct", "valence_top_at": "zone-boundary point k = (0.5, 0, 0)", "conduction_bottom_at": "zone-boundary point k = (0.5, 0, 0)", "least_direct_gap_eV": 3.92, "band_gap_with_spin_orbit_eV": null, "sizes_of_the_largest_moments_within_atomic_spheres_μB": {"Ce": 0.99}}, "ground_state": {"method": "r²SCAN+U", "program": "dft", "energy_above_hull_meV_per_atom": 41, "band_gap_eV": 2.09, "band_gap_with_spin_orbit_eV": 1.99, "magnetic_order": "ferromagnetic", "kind_of_order_is_decided_in_this_method": false}, "notes_on_the_results": {"notes": ["Both edges belong to the majority spin.", "HSE06 with spin–orbit coupling isn't set up here for magnets. The change that the coupling makes in r²SCAN+U would leave a gap of 3.82 eV, but what it does to this partly filled shell there needn't hold in HSE06.", "The remaining notes are on the crystal's structure and ground state.", "The magnetic order is undecided, since the lowest states are too close to rank with confidence."]}, "run_times": {"this_property": ["HSE06 single point with band energies (12 atoms, 20 k-points, bands at 7 k-points, spin-polarised): 6.9 min on 16 vCPUs (Intel Xeon)."]}}